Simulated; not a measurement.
{"formula": "Zn2GeSiP4", "space_group": "I-4", "property": "band gap", "method": {"name": "HSE06, without phonons or spin–orbit coupling, but for the values that name the coupling", "program": "dft", "known_error": "In our tests on 150 semiconductors to which it gave 1 to 4 eV, HSE06 missed the measured gap by 0.3 eV on average, and was up to about 1 eV too narrow in ionic ones."}, "notes": ["Coordinates of k are in the reciprocal axes of the conventional cell."], "structure": {"cell": {"a": 5.412, "c": 10.595}, "sites": [["Zn", "2a", 0, 0, 0], ["Zn", "2c", 0, 0.5, 0.25], ["Ge", "2b", 0, 0, 0.5], ["Si", "2d", 0, 0.5, 0.75], ["P", "8g", 0.2395, 0.2562, 0.6277]], "relaxed_in": "r²SCAN", "starting_structure": "a calculated one from the Open Quantum Materials Database"}, "values": {"band_gap_eV": 1.89, "gap_type": "indirect", "valence_top_at": "Γ", "conduction_bottom_at": "zone-boundary point k = (0, 0, 1)", "least_direct_gap_eV": 2.07, "least_direct_gap_at": "Γ", "band_gap_with_spin_orbit_eV": 1.89}, "ground_state": {"method": "r²SCAN", "program": "dft", "energy_above_hull_meV_per_atom": 0, "band_gap_eV": 1.39, "magnetic_order": "none"}, "notes_on_the_results": {"notes": ["Spin–orbit coupling doesn't change the gap in r²SCAN on this structure, and so is taken not to change HSE06's."]}, "run_times": {"this_property": ["HSE06 single point with band energies, 2 runs (8 atoms, 5×5×5 k-mesh): 53 s (bands at 1 k-point) and 64 s (bands at 3 k-points) on 16 vCPUs (AMD EPYC).", "r²SCAN+SOC single point with band energies (8 atoms, 75 k-points, with a search for the band edges): 36 s on 16 vCPUs (AMD EPYC).", "Together these used 41 vCPU-minutes.", "Of these, the runs added for a study of the band edges with spin–orbit coupling used 9.6 vCPU-minutes."]}}